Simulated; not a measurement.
{"formula": "Ti3ZnIn2", "space_group": "P4/mmm", "property": "a calculation that gave no result", "of": {"calculation": "the spins' linear response", "settings": {"transition": "Curie", "functional": "r2SCAN"}}, "method": {"name": "the spins' linear response, for the crystal as relaxed in r²SCAN", "program": "dft"}, "notes": ["The remaining notes are on the crystal's structure and ground state.", "r²SCAN can give a metal moments that are too large, or that the real one lacks, and can choose the wrong order."], "caution": "The crystal's structure or ground state is in some doubt; see the notes after the results.", "structure": {"cell": {"a": 2.942, "c": 12.405}, "sites": [["Ti", "1a", 0, 0, 0], ["Ti", "2g", 0, 0, 0.3526], ["Zn", "1d", 0.5, 0.5, 0.5], ["In", "2h", 0.5, 0.5, 0.1744]], "relaxed_in": "r²SCAN", "starting_structure": "a calculated one from the Alexandria database"}, "ground_state": {"method": "r²SCAN", "program": "dft", "energy_above_hull_meV_per_atom": 19, "magnetic_order": "ferrimagnetic", "kind_of_order_is_decided_in_this_method": false}, "notes_on_the_results": {"notes": ["The calculation in r²SCAN gave no ordering temperature. The response couldn't be completed, as happens where a moment dies on the finer mesh or the state is unstable, so there are no values.", "The remaining notes are on the crystal's structure and ground state.", "The magnetic order is undecided, since the lowest states are too close to rank with confidence."]}, "run_times": {"this_calculation": ["r²SCAN single point (6 atoms, 243 k-points, spin-polarised, light settings): 10 s on 4 vCPUs (AMD EPYC).", "r²SCAN single point with exchange couplings, stopped by an error (6 atoms, 784 k-points, spin-polarised): 2.0 min on 16 vCPUs (AMD EPYC).", "Together these used 33 vCPU-minutes."]}}